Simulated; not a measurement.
{"material": "amorphous Lu₀.₇Y₀.₃O₁.₂₉N₀.₁₄ on GaN", "family": "amorphous insulators on GaN and silicon carbide", "design": {"channel": "GaN", "host": "Lu", "guest": "Y", "share": 0.3, "nitrogen": 0.1}, "what": "one periodic stack of amorphous Lu₀.₇Y₀.₃O₁.₂₉N₀.₁₄ and GaN(0001), with two interfaces", "formula": "Ga120Lu30Y13H18N127O63", "method": "Quenched from the melt with the learned potential PET-MAD, and partly relaxed in r²SCAN with the channel's inner planes held. The barriers use this stack's line-up, HSE06 edges for the channel, and dielectric-dependent PBE0 edges for the vibrating glass. The channel is two mirrored halves, whose backs are capped with hydrogen and face each other across a gap.", "check_against_measurements": {"summary": "Barriers for holes were compared with 18 photoemission values from three groups, mostly of simple oxides on GaN. A change of insulator within one group's values was 0.63 eV off, against 1.03 eV for predicting no change, but among the metal oxides alone it was hardly better than predicting no change. Barriers for electrons failed the same check (1.6 eV off, no better than no change), and oxynitrides, the interface's own dipole and the other properties are unchecked.", "properties": {"barrier for holes": {"bar": "missed, with an error in a change of 0.63 eV, where 0.5 was allowed and predicting no change gives 1.03", "least_change_taken_as_resolved": "0.65 eV"}}, "failed": {"barrier for electrons": "an error in a change of 1.63 eV, against a bar of 0.50 and 1.60 for predicting no change"}}, "known_limit": "Against 12 measured cases on GaN and SiC, ten of this method's conduction edges were within about 0.8 eV, as often high as low. MgO's was about 3 eV too low, and that of an oxide of Al and Ti 1.5 eV too high. So a change in the barrier for electrons between insulators was no better than predicting none.", "caveats": ["By our own rule, a cell is partly crystallised if its cations' strongest Bragg peak is over half a perfect crystal's. Glassy ones have 0.15 to 0.4 of it, and some lie between.", "The hybrid's gaps of these glasses can miss those of real films by about 2 eV either way. Silica's is 9.9 eV against a measured 8.9 (Afanas'ev and Stesmans, 2000), and MgO's barriers on GaN are 2.3 eV for holes and 0.1 for electrons, against a measured 1.2 and 2.8 (Supardan and colleagues, 2019)."], "quench_ps": 13.8, "partly_crystallised": false, "strongest_bragg_peak_of_the_cations": 0.213, "barriers_ev": {"electrons": 1.563, "holes": -0.409}, "r2scan_gap_at_one_k_point_ev": 0.772, "largest_force_left_ev_angstrom": 0.733, "structure_from_learned_potential": {"lattice_angstrom": [[9.567, 5.524, 0.0], [-9.567, 5.524, 0.0], [0.0, 0.0, 47.687]], "sites_fractional": [["Ga", 0.9952, 0.4959, 0.5892], ["Ga", 0.1668, 0.8363, 0.5884], ["Ga", 0.9993, 0.0022, 0.5896], ["Ga", 0.1622, 0.3305, 0.5891], ["Ga", 0.3284, 0.6659, 0.5795], ["Ga", 0.3326, 0.1759, 0.59], ["Ga", 0.4988, 0.5038, 0.5895], ["Ga", 0.6689, 0.8377, 0.589], ["Ga", 0.4986, 0.0054, 0.5808], ["Ga", 0.6647, 0.3403, 0.5891], ["Ga", 0.8325, 0.6692, 0.5878], ["Ga", 0.8317, 0.168, 0.5891], ["N", 0.162, 0.6666, 0.5747], ["N", 0.3318, 0.0055, 0.5752], ["N", 0.1656, 0.1676, 0.5744], ["N", 0.3314, 0.5001, 0.575], ["N", 0.4981, 0.8357, 0.5751], ["N", 0.4985, 0.3386, 0.5752], ["N", 0.6644, 0.6689, 0.5753], ["N", 0.831, 0.0023, 0.5748], ["N", 0.6659, 0.1718, 0.5751], ["N", 0.8329, 0.5024, 0.5747], ["N", 0.0004, 0.8348, 0.5748], ["N", 0.9982, 0.3338, 0.5748], ["Ga", 0.1629, 0.6662, 0.5329], ["Ga", 0.3308, 0.0012, 0.5333], ["Ga", 0.1662, 0.1662, 0.5341], ["Ga", 0.3331, 0.4967, 0.5331], ["Ga", 0.5022, 0.8341, 0.5321], ["Ga", 0.4997, 0.3336, 0.5343], ["Ga", 0.6665, 0.6664, 0.5341], ["Ga", 0.8342, 0.0009, 0.5342], ["Ga", 0.6696, 0.1701, 0.5332], ["Ga", 0.8333, 0.5006, 0.534], ["Ga", 0.9993, 0.8338, 0.5341], ["Ga", 0.0002, 0.3335, 0.5341], ["N", 0.0, 0.5, 0.5205], ["N", 0.1667, 0.8333, 0.5205], ["N", 0.0, 0.0, 0.5205], ["N", 0.1667, 0.3333, 0.5205], ["N", 0.3333, 0.6667, 0.5205], ["N", 0.3333, 0.1667, 0.5205], ["N", 0.5, 0.5, 0.5205], ["N", 0.6667, 0.8333, 0.5205], ["N", 0.5, 0.0, 0.5205], ["N", 0.6667, 0.3333, 0.5205], ["N", 0.8333, 0.6667, 0.5205], ["N", 0.8333, 0.1667, 0.5205], ["Ga", 0.0, 0.5, 0.4794], ["Ga", 0.1667, 0.8333, 0.4794], ["Ga", 0.0, 0.0, 0.4794], ["Ga", 0.1667, 0.3333, 0.4794], ["Ga", 0.3333, 0.6667, 0.4794], ["Ga", 0.3333, 0.1667, 0.4794], ["Ga", 0.5, 0.5, 0.4794], ["Ga", 0.6667, 0.8333, 0.4794], ["Ga", 0.5, 0.0, 0.4794], ["Ga", 0.6667, 0.3333, 0.4794], ["Ga", 0.8333, 0.6667, 0.4794], ["Ga", 0.8333, 0.1667, 0.4794], ["N", 0.1667, 0.6667, 0.466], ["N", 0.3333, 1.0, 0.466], ["N", 0.1667, 0.1667, 0.466], ["N", 0.3333, 0.5, 0.466], ["N", 0.5, 0.8333, 0.466], ["N", 0.5, 0.3333, 0.466], ["N", 0.6667, 0.6667, 0.466], ["N", 0.8333, 1.0, 0.466], ["N", 0.6667, 0.1667, 0.466], ["N", 0.8333, 0.5, 0.466], ["N", 0.0, 0.8333, 0.466], ["N", 1.0, 0.3333, 0.466], ["Ga", 0.1667, 0.6667, 0.425], ["Ga", 0.3333, 1.0, 0.425], ["Ga", 0.1667, 0.1667, 0.425], ["Ga", 0.3333, 0.5, 0.425], ["Ga", 0.5, 0.8333, 0.425], ["Ga", 0.5, 0.3333, 0.425], ["Ga", 0.6667, 0.6667, 0.425], ["Ga", 0.8333, 1.0, 0.425], ["Ga", 0.6667, 0.1667, 0.425], ["Ga", 0.8333, 0.5, 0.425], ["Ga", 0.0, 0.8333, 0.425], ["Ga", 1.0, 0.3333, 0.425], ["N", 0.0, 0.5, 0.4116], ["N", 0.1667, 0.8333, 0.4116], ["N", 0.0, 0.0, 0.4116], ["N", 0.1667, 0.3333, 0.4116], ["N", 0.3333, 0.6667, 0.4116], ["N", 0.3333, 0.1667, 0.4116], ["N", 0.5, 0.5, 0.4116], ["N", 0.6667, 0.8333, 0.4116], ["N", 0.5, 0.0, 0.4116], ["N", 0.6667, 0.3333, 0.4116], ["N", 0.8333, 0.6667, 0.4116], ["N", 0.8333, 0.1667, 0.4116], ["Ga", 0.0, 0.5, 0.3705], ["Ga", 0.1667, 0.8333, 0.3705], ["Ga", 0.0, 0.0, 0.3705], ["Ga", 0.1667, 0.3333, 0.3705], ["Ga", 0.3333, 0.6667, 0.3705], ["Ga", 0.3333, 0.1667, 0.3705], ["Ga", 0.5, 0.5, 0.3705], ["Ga", 0.6667, 0.8333, 0.3705], ["Ga", 0.5, 0.0, 0.3705], ["Ga", 0.6667, 0.3333, 0.3705], ["Ga", 0.8333, 0.6667, 0.3705], ["Ga", 0.8333, 0.1667, 0.3705], ["N", 0.1667, 0.6667, 0.3571], ["N", 0.3333, 1.0, 0.3571], ["N", 0.1667, 0.1667, 0.3571], ["N", 0.3333, 0.5, 0.3571], ["N", 0.5, 0.8333, 0.3571], ["N", 0.5, 0.3333, 0.3571], ["N", 0.6667, 0.6667, 0.3571], ["N", 0.8333, 1.0, 0.3571], ["N", 0.6667, 0.1667, 0.3571], ["N", 0.8333, 0.5, 0.3571], ["N", 0.0, 0.8333, 0.3571], ["N", 1.0, 0.3333, 0.3571], ["H", 0.3333, 1.0, 0.3357], ["H", 0.1667, 0.1667, 0.3357], ["H", 0.3333, 0.5, 0.3357], ["H", 0.5, 0.8333, 0.3357], ["H", 0.6667, 0.6667, 0.3357], ["H", 0.6667, 0.1667, 0.3357], ["H", 0.8333, 0.5, 0.3357], ["H", 0.0, 0.8333, 0.3357], ["H", 1.0, 0.3333, 0.3357], ["Ga", 0.0051, 0.5033, 0.0007], ["Ga", 0.168, 0.8354, 0.0011], ["Ga", 0.9981, 0.9981, 0.0006], ["Ga", 0.1706, 0.3377, 0.0008], ["Ga", 0.3328, 0.6673, 0.9989], ["Ga", 0.3377, 0.1663, 0.0002], ["Ga", 0.5007, 0.4956, 0.9968], ["Ga", 0.6655, 0.8348, 0.9988], ["Ga", 0.4993, 0.9967, 0.002], ["Ga", 0.6696, 0.3334, 0.0078], ["Ga", 0.837, 0.6662, 0.9986], ["Ga", 0.8405, 0.1728, 0.9979], ["N", 0.1694, 0.6694, 0.0141], ["N", 0.3359, 0.0017, 0.0144], ["N", 0.169, 0.1662, 0.0127], ["N", 0.3396, 0.5016, 0.0129], ["N", 0.5014, 0.8319, 0.0139], ["N", 0.5024, 0.3348, 0.0134], ["N", 0.6672, 0.6658, 0.0109], ["N", 0.8316, 0.0022, 0.0125], ["N", 0.6706, 0.1662, 0.0132], ["N", 0.8355, 0.5014, 0.0138], ["N", 0.9989, 0.8324, 0.0138], ["N", 0.0016, 0.3345, 0.0137], ["Ga", 0.1679, 0.6673, 0.0546], ["Ga", 0.3332, 0.0, 0.055], ["Ga", 0.1666, 0.1665, 0.0542], ["Ga", 0.3347, 0.5008, 0.0539], ["Ga", 0.5001, 0.832, 0.0546], ["Ga", 0.4983, 0.3341, 0.0552], ["Ga", 0.6665, 0.6665, 0.0532], ["Ga", 0.8327, 0.0001, 0.054], ["Ga", 0.6677, 0.1648, 0.0553], ["Ga", 0.8359, 0.5026, 0.0554], ["Ga", 0.9999, 0.8333, 0.0546], ["Ga", 0.0001, 0.3331, 0.0545], ["N", 0.0, 0.5, 0.0679], ["N", 0.1667, 0.8333, 0.0679], ["N", 0.0, 0.0, 0.0679], ["N", 0.1667, 0.3333, 0.0679], ["N", 0.3333, 0.6667, 0.0679], ["N", 0.3333, 0.1667, 0.0679], ["N", 0.5, 0.5, 0.0679], ["N", 0.6667, 0.8333, 0.0679], ["N", 0.5, 0.0, 0.0679], ["N", 0.6667, 0.3333, 0.0679], ["N", 0.8333, 0.6667, 0.0679], ["N", 0.8333, 0.1667, 0.0679], ["Ga", 0.0, 0.5, 0.1089], ["Ga", 0.1667, 0.8333, 0.1089], ["Ga", 0.0, 0.0, 0.1089], ["Ga", 0.1667, 0.3333, 0.1089], ["Ga", 0.3333, 0.6667, 0.1089], ["Ga", 0.3333, 0.1667, 0.1089], ["Ga", 0.5, 0.5, 0.1089], ["Ga", 0.6667, 0.8333, 0.1089], ["Ga", 0.5, 0.0, 0.1089], ["Ga", 0.6667, 0.3333, 0.1089], ["Ga", 0.8333, 0.6667, 0.1089], ["Ga", 0.8333, 0.1667, 0.1089], ["N", 0.1667, 0.6667, 0.1224], ["N", 0.3333, 1.0, 0.1224], ["N", 0.1667, 0.1667, 0.1224], ["N", 0.3333, 0.5, 0.1224], ["N", 0.5, 0.8333, 0.1224], ["N", 0.5, 0.3333, 0.1224], ["N", 0.6667, 0.6667, 0.1224], ["N", 0.8333, 1.0, 0.1224], ["N", 0.6667, 0.1667, 0.1224], ["N", 0.8333, 0.5, 0.1224], ["N", 0.0, 0.8333, 0.1224], ["N", 1.0, 0.3333, 0.1224], ["Ga", 0.1667, 0.6667, 0.1634], ["Ga", 0.3333, 1.0, 0.1634], ["Ga", 0.1667, 0.1667, 0.1634], ["Ga", 0.3333, 0.5, 0.1634], ["Ga", 0.5, 0.8333, 0.1634], ["Ga", 0.5, 0.3333, 0.1634], ["Ga", 0.6667, 0.6667, 0.1634], ["Ga", 0.8333, 1.0, 0.1634], ["Ga", 0.6667, 0.1667, 0.1634], ["Ga", 0.8333, 0.5, 0.1634], ["Ga", 0.0, 0.8333, 0.1634], ["Ga", 1.0, 0.3333, 0.1634], ["N", 0.0, 0.5, 0.1768], ["N", 0.1667, 0.8333, 0.1768], ["N", 0.0, 0.0, 0.1768], ["N", 0.1667, 0.3333, 0.1768], ["N", 0.3333, 0.6667, 0.1768], ["N", 0.3333, 0.1667, 0.1768], ["N", 0.5, 0.5, 0.1768], ["N", 0.6667, 0.8333, 0.1768], ["N", 0.5, 0.0, 0.1768], ["N", 0.6667, 0.3333, 0.1768], ["N", 0.8333, 0.6667, 0.1768], ["N", 0.8333, 0.1667, 0.1768], ["Ga", 0.0, 0.5, 0.2179], ["Ga", 0.1667, 0.8333, 0.2179], ["Ga", 0.0, 0.0, 0.2179], ["Ga", 0.1667, 0.3333, 0.2179], ["Ga", 0.3333, 0.6667, 0.2179], ["Ga", 0.3333, 0.1667, 0.2179], ["Ga", 0.5, 0.5, 0.2179], ["Ga", 0.6667, 0.8333, 0.2179], ["Ga", 0.5, 0.0, 0.2179], ["Ga", 0.6667, 0.3333, 0.2179], ["Ga", 0.8333, 0.6667, 0.2179], ["Ga", 0.8333, 0.1667, 0.2179], ["N", 0.1667, 0.6667, 0.2313], ["N", 0.3333, 1.0, 0.2313], ["N", 0.1667, 0.1667, 0.2313], ["N", 0.3333, 0.5, 0.2313], ["N", 0.5, 0.8333, 0.2313], ["N", 0.5, 0.3333, 0.2313], ["N", 0.6667, 0.6667, 0.2313], ["N", 0.8333, 1.0, 0.2313], ["N", 0.6667, 0.1667, 0.2313], ["N", 0.8333, 0.5, 0.2313], ["N", 0.0, 0.8333, 0.2313], ["N", 1.0, 0.3333, 0.2313], ["H", 0.3333, 1.0, 0.2527], ["H", 0.1667, 0.1667, 0.2527], ["H", 0.3333, 0.5, 0.2527], ["H", 0.5, 0.8333, 0.2527], ["H", 0.6667, 0.6667, 0.2527], ["H", 0.6667, 0.1667, 0.2527], ["H", 0.8333, 0.5, 0.2527], ["H", 0.0, 0.8333, 0.2527], ["H", 1.0, 0.3333, 0.2527], ["O", 0.8403, 0.1892, 0.9582], ["Lu", 0.3442, 0.4031, 0.7618], ["Lu", 0.8399, 0.7118, 0.873], ["O", 0.9846, 0.9967, 0.9617], ["Y", 0.2562, 0.5091, 0.8175], ["O", 0.5572, 0.8886, 0.72], ["Lu", 0.0227, 0.3659, 0.9362], ["N", 0.4166, 0.7123, 0.8422], ["O", 0.8419, 0.0025, 0.6793], ["O", 0.8296, 0.6729, 0.6273], ["O", 0.1868, 0.1398, 0.8564], ["O", 0.1826, 0.8348, 0.6269], ["O", 0.6041, 0.9294, 0.8969], ["Lu", 0.6497, 0.5004, 0.6549], ["Y", 0.4955, 0.3164, 0.9211], ["O", 0.482, 0.3888, 0.8785], ["O", 0.6306, 0.6802, 0.677], ["O", 0.4215, 0.927, 0.771], ["Lu", 0.1903, 0.9665, 0.8766], ["O", 0.6499, 0.2121, 0.6843], ["O", 0.8922, 0.6517, 0.7809], ["Lu", 0.9214, 0.6475, 0.7167], ["N", 0.196, 0.2871, 0.7972], ["Lu", 0.6641, 0.0268, 0.9383], ["O", 0.6755, 0.6984, 0.8466], ["N", 0.8417, 0.788, 0.7254], ["O", 0.5773, 0.3059, 0.8023], ["O", 0.1647, 0.3281, 0.6269], ["Y", 0.7314, 0.0899, 0.7017], ["Lu", 0.5774, 0.3014, 0.7159], ["O", 0.8414, 0.5304, 0.6764], ["O", 0.6838, 0.7021, 0.9069], ["Lu", 0.9358, 0.4337, 0.8634], ["O", 0.3734, 0.9808, 0.8547], ["O", 0.6068, 0.9684, 0.8135], ["O", 0.9468, 0.2971, 0.6828], ["O", 0.1497, 0.331, 0.7384], ["Y", 0.6517, 0.0104, 0.766], ["O", 0.2935, 0.5122, 0.6735], ["Lu", 0.1588, 0.1613, 0.9432], ["O", 0.4948, 0.3722, 0.6827], ["N", 0.994, 0.9985, 0.6282], ["Lu", 0.3193, 0.3393, 0.6579], ["O", 0.3993, 0.5934, 0.7364], ["O", 0.5607, 0.157, 0.9156], ["O", 0.1752, 0.8539, 0.9629], ["O", 0.0106, 0.856, 0.8478], ["O", 0.0065, 0.5097, 0.9629], ["O", 0.3353, 0.1877, 0.6282], ["Lu", 0.617, 0.7331, 0.724], ["O", 0.2218, 0.9549, 0.8029], ["Y", 0.1367, 0.4526, 0.7059], ["Lu", 0.5511, 0.7313, 0.8774], ["Lu", 0.9906, 0.1766, 0.6508], ["O", 0.6629, 0.8403, 0.9579], ["Y", 0.8192, 0.1212, 0.825], ["O", 0.0885, 0.2411, 0.9108], ["Y", 0.4719, 0.679, 0.6536], ["O", 0.2485, 0.8314, 0.9055], ["O", 0.0574, 0.0247, 0.7549], ["O", 0.474, 0.5307, 0.8037], ["O", 0.1671, 0.3371, 0.9625], ["O", 0.6689, 0.3606, 0.6269], ["Lu", 0.3435, 0.9906, 0.9382], ["O", 0.0124, 0.8331, 0.6773], ["O", 0.8531, 0.247, 0.7878], ["O", 0.1266, 0.4154, 0.8552], ["Lu", 0.8747, 0.8365, 0.7699], ["Lu", 0.8202, 0.8405, 0.6529], ["Y", 0.1729, 0.0081, 0.6507], ["Lu", 0.002, 0.7067, 0.8197], ["Lu", 0.1195, 0.0711, 0.8159], ["O", 0.771, 0.2183, 0.8612], ["O", 0.287, 0.1312, 0.9105], ["Lu", 0.4784, 0.6387, 0.9394], ["O", 0.9844, 0.8215, 0.9074], ["N", 0.8258, 0.5427, 0.8457], ["Lu", 0.8391, 0.817, 0.9382], ["O", 0.1486, 0.158, 0.6787], ["O", 0.9884, 0.4989, 0.6275], ["Y", 0.4154, 0.1267, 0.7769], ["O", 0.3687, 0.5837, 0.9001], ["O", 0.4143, 0.2701, 0.7461], ["N", 0.8983, 0.9977, 0.8039], ["O", 0.5025, 0.9948, 0.9635], ["Lu", 0.2357, 0.6582, 0.8801], ["O", 0.1274, 0.641, 0.721], ["O", 0.1425, 0.6637, 0.8399], ["Lu", 0.3487, 0.848, 0.8171], ["Lu", 0.5661, 0.0753, 0.8754], ["Y", 0.7648, 0.389, 0.7763], ["Lu", 0.9864, 0.0051, 0.7131], ["Lu", 0.5918, 0.7534, 0.812], ["O", 0.826, 0.181, 0.6271], ["Lu", 0.0011, 0.6728, 0.648], ["O", 0.7578, 0.4633, 0.7342], ["O", 0.3395, 0.6688, 0.9612], ["O", 0.6472, 0.8292, 0.627], ["Y", 0.2388, 0.3255, 0.8782], ["Y", 0.5883, 0.4544, 0.8352], ["O", 0.8547, 0.6662, 0.9601], ["Lu", 0.8105, 0.3314, 0.6538], ["O", 0.8478, 0.0787, 0.7367], ["O", 0.3532, 0.1741, 0.9613], ["N", 0.0318, 0.5187, 0.9025], ["O", 0.6189, 0.1848, 0.7503], ["Lu", 0.3222, 0.7344, 0.7467], ["O", 0.5026, 0.4767, 0.9569], ["O", 0.6562, 0.7993, 0.7683], ["Lu", 0.0113, 0.1891, 0.7689], ["O", 0.2612, 0.6549, 0.7869], ["O", 0.4863, 0.5148, 0.6288], ["Y", 0.0449, 0.6813, 0.9341]]}, "structure_after_r2scan": {"lattice_angstrom": [[9.567, 5.524, 0.0], [-9.567, 5.524, 0.0], [0.0, 0.0, 47.687]], "sites_fractional": [["Ga", 0.9953, 0.4958, 0.5908], ["Ga", 0.1662, 0.8348, 0.5894], ["Ga", 0.0001, 0.0027, 0.59], ["Ga", 0.1631, 0.3313, 0.5898], ["Ga", 0.3291, 0.6646, 0.5811], ["Ga", 0.3339, 0.1767, 0.5898], ["Ga", 0.5007, 0.5042, 0.591], ["Ga", 0.6674, 0.8363, 0.5907], ["Ga", 0.4992, 0.005, 0.5818], ["Ga", 0.6655, 0.3401, 0.5903], ["Ga", 0.8343, 0.6692, 0.5892], ["Ga", 0.8325, 0.1682, 0.59], ["N", 0.1629, 0.6661, 0.5753], ["N", 0.3316, 0.0043, 0.5755], ["N", 0.1664, 0.1689, 0.5745], ["N", 0.3332, 0.4999, 0.5752], ["N", 0.4985, 0.8352, 0.5753], ["N", 0.5008, 0.3396, 0.5754], ["N", 0.6665, 0.67, 0.5761], ["N", 0.8294, 0.0011, 0.5755], ["N", 0.6663, 0.1717, 0.5755], ["N", 0.8337, 0.5025, 0.5753], ["N", 0.0009, 0.8343, 0.5751], ["N", 0.9987, 0.3344, 0.5753], ["Ga", 0.1631, 0.6661, 0.5337], ["Ga", 0.3308, 0.001, 0.5338], ["Ga", 0.1661, 0.1665, 0.5344], ["Ga", 0.3333, 0.4968, 0.5337], ["Ga", 0.5022, 0.8339, 0.5328], ["Ga", 0.5003, 0.3344, 0.5348], ["Ga", 0.6669, 0.6666, 0.5349], ["Ga", 0.8337, 0.0006, 0.5349], ["Ga", 0.6697, 0.1703, 0.5339], ["Ga", 0.8335, 0.5007, 0.5347], ["Ga", 0.9991, 0.8336, 0.5346], ["Ga", 0.0003, 0.3337, 0.5347], ["N", 0.0, 0.5, 0.5205], ["N", 0.1667, 0.8333, 0.5205], ["N", 0.0, 0.0, 0.5205], ["N", 0.1667, 0.3333, 0.5205], ["N", 0.3333, 0.6667, 0.5205], ["N", 0.3333, 0.1667, 0.5205], ["N", 0.5, 0.5, 0.5205], ["N", 0.6667, 0.8333, 0.5205], ["N", 0.5, 0.0, 0.5205], ["N", 0.6667, 0.3333, 0.5205], ["N", 0.8333, 0.6667, 0.5205], ["N", 0.8333, 0.1667, 0.5205], ["Ga", 0.0, 0.5, 0.4794], ["Ga", 0.1667, 0.8333, 0.4794], ["Ga", 0.0, 0.0, 0.4794], ["Ga", 0.1667, 0.3333, 0.4794], ["Ga", 0.3333, 0.6667, 0.4794], ["Ga", 0.3333, 0.1667, 0.4794], ["Ga", 0.5, 0.5, 0.4794], ["Ga", 0.6667, 0.8333, 0.4794], ["Ga", 0.5, 0.0, 0.4794], ["Ga", 0.6667, 0.3333, 0.4794], ["Ga", 0.8333, 0.6667, 0.4794], ["Ga", 0.8333, 0.1667, 0.4794], ["N", 0.1667, 0.6667, 0.466], ["N", 0.3333, 1.0, 0.466], ["N", 0.1667, 0.1667, 0.466], ["N", 0.3333, 0.5, 0.466], ["N", 0.5, 0.8333, 0.466], ["N", 0.5, 0.3333, 0.466], ["N", 0.6667, 0.6667, 0.466], ["N", 0.8333, 1.0, 0.466], ["N", 0.6667, 0.1667, 0.466], ["N", 0.8333, 0.5, 0.466], ["N", 0.0, 0.8333, 0.466], ["N", 1.0, 0.3333, 0.466], ["Ga", 0.1667, 0.6667, 0.425], ["Ga", 0.3333, 1.0, 0.425], ["Ga", 0.1667, 0.1667, 0.425], ["Ga", 0.3333, 0.5, 0.425], ["Ga", 0.5, 0.8333, 0.425], ["Ga", 0.5, 0.3333, 0.425], ["Ga", 0.6667, 0.6667, 0.425], ["Ga", 0.8333, 1.0, 0.425], ["Ga", 0.6667, 0.1667, 0.425], ["Ga", 0.8333, 0.5, 0.425], ["Ga", 0.0, 0.8333, 0.425], ["Ga", 1.0, 0.3333, 0.425], ["N", 0.0, 0.5, 0.4116], ["N", 0.1667, 0.8333, 0.4116], ["N", 0.0, 0.0, 0.4116], ["N", 0.1667, 0.3333, 0.4116], ["N", 0.3333, 0.6667, 0.4116], ["N", 0.3333, 0.1667, 0.4116], ["N", 0.5, 0.5, 0.4116], ["N", 0.6667, 0.8333, 0.4116], ["N", 0.5, 0.0, 0.4116], ["N", 0.6667, 0.3333, 0.4116], ["N", 0.8333, 0.6667, 0.4116], ["N", 0.8333, 0.1667, 0.4116], ["Ga", 0.0, 0.5, 0.3705], ["Ga", 0.1667, 0.8333, 0.3705], ["Ga", 0.0, 0.0, 0.3705], ["Ga", 0.1667, 0.3333, 0.3705], ["Ga", 0.3333, 0.6667, 0.3705], ["Ga", 0.3333, 0.1667, 0.3705], ["Ga", 0.5, 0.5, 0.3705], ["Ga", 0.6667, 0.8333, 0.3705], ["Ga", 0.5, 0.0, 0.3705], ["Ga", 0.6667, 0.3333, 0.3705], ["Ga", 0.8333, 0.6667, 0.3705], ["Ga", 0.8333, 0.1667, 0.3705], ["N", 0.1667, 0.6667, 0.3571], ["N", 0.3333, 1.0, 0.3571], ["N", 0.1667, 0.1667, 0.3571], ["N", 0.3333, 0.5, 0.3571], ["N", 0.5, 0.8333, 0.3571], ["N", 0.5, 0.3333, 0.3571], ["N", 0.6667, 0.6667, 0.3571], ["N", 0.8333, 1.0, 0.3571], ["N", 0.6667, 0.1667, 0.3571], ["N", 0.8333, 0.5, 0.3571], ["N", 0.0, 0.8333, 0.3571], ["N", 1.0, 0.3333, 0.3571], ["H", 0.3333, 1.0, 0.3357], ["H", 0.1667, 0.1667, 0.3357], ["H", 0.3333, 0.5, 0.3357], ["H", 0.5, 0.8333, 0.3357], ["H", 0.6667, 0.6667, 0.3357], ["H", 0.6667, 0.1667, 0.3357], ["H", 0.8333, 0.5, 0.3357], ["H", 0.0, 0.8333, 0.3357], ["H", 1.0, 0.3333, 0.3357], ["Ga", 0.0039, 0.5, 0.0003], ["Ga", 0.1663, 0.8318, 0.0008], ["Ga", 0.9953, 0.9936, 0.9996], ["Ga", 0.1692, 0.3347, 0.0002], ["Ga", 0.3324, 0.6648, 0.9986], ["Ga", 0.3365, 0.1633, 0.9995], ["Ga", 0.4987, 0.492, 0.9967], ["Ga", 0.664, 0.8312, 0.9979], ["Ga", 0.4982, 0.9942, 0.0017], ["Ga", 0.6689, 0.332, 0.0072], ["Ga", 0.8353, 0.6644, 0.9982], ["Ga", 0.8381, 0.1692, 0.9974], ["N", 0.1681, 0.6662, 0.014], ["N", 0.3345, 0.9988, 0.0143], ["N", 0.1669, 0.1625, 0.0124], ["N", 0.3376, 0.4985, 0.0129], ["N", 0.5012, 0.8298, 0.0137], ["N", 0.5009, 0.3313, 0.0135], ["N", 0.6658, 0.6633, 0.011], ["N", 0.8303, 0.9992, 0.0122], ["N", 0.6696, 0.1646, 0.0132], ["N", 0.8351, 0.5, 0.0137], ["N", 0.9977, 0.8301, 0.0137], ["N", 0.0001, 0.3311, 0.0135], ["Ga", 0.1678, 0.667, 0.0543], ["Ga", 0.333, 0.9998, 0.0546], ["Ga", 0.1663, 0.166, 0.0537], ["Ga", 0.3342, 0.5003, 0.0536], ["Ga", 0.5001, 0.8316, 0.0542], ["Ga", 0.498, 0.3337, 0.0549], ["Ga", 0.6662, 0.6663, 0.0529], ["Ga", 0.8325, 0.9997, 0.0535], ["Ga", 0.6676, 0.1646, 0.0549], ["Ga", 0.8357, 0.5026, 0.055], ["Ga", 0.9997, 0.8331, 0.0542], ["Ga", 0.9999, 0.3327, 0.0541], ["N", 0.0, 0.5, 0.0679], ["N", 0.1667, 0.8333, 0.0679], ["N", 0.0, 0.0, 0.0679], ["N", 0.1667, 0.3333, 0.0679], ["N", 0.3333, 0.6667, 0.0679], ["N", 0.3333, 0.1667, 0.0679], ["N", 0.5, 0.5, 0.0679], ["N", 0.6667, 0.8333, 0.0679], ["N", 0.5, 0.0, 0.0679], ["N", 0.6667, 0.3333, 0.0679], ["N", 0.8333, 0.6667, 0.0679], ["N", 0.8333, 0.1667, 0.0679], ["Ga", 0.0, 0.5, 0.1089], ["Ga", 0.1667, 0.8333, 0.1089], ["Ga", 0.0, 0.0, 0.1089], ["Ga", 0.1667, 0.3333, 0.1089], ["Ga", 0.3333, 0.6667, 0.1089], ["Ga", 0.3333, 0.1667, 0.1089], ["Ga", 0.5, 0.5, 0.1089], ["Ga", 0.6667, 0.8333, 0.1089], ["Ga", 0.5, 0.0, 0.1089], ["Ga", 0.6667, 0.3333, 0.1089], ["Ga", 0.8333, 0.6667, 0.1089], ["Ga", 0.8333, 0.1667, 0.1089], ["N", 0.1667, 0.6667, 0.1224], ["N", 0.3333, 1.0, 0.1224], ["N", 0.1667, 0.1667, 0.1224], ["N", 0.3333, 0.5, 0.1224], ["N", 0.5, 0.8333, 0.1224], ["N", 0.5, 0.3333, 0.1224], ["N", 0.6667, 0.6667, 0.1224], ["N", 0.8333, 1.0, 0.1224], ["N", 0.6667, 0.1667, 0.1224], ["N", 0.8333, 0.5, 0.1224], ["N", 0.0, 0.8333, 0.1224], ["N", 1.0, 0.3333, 0.1224], ["Ga", 0.1667, 0.6667, 0.1634], ["Ga", 0.3333, 1.0, 0.1634], ["Ga", 0.1667, 0.1667, 0.1634], ["Ga", 0.3333, 0.5, 0.1634], ["Ga", 0.5, 0.8333, 0.1634], ["Ga", 0.5, 0.3333, 0.1634], ["Ga", 0.6667, 0.6667, 0.1634], ["Ga", 0.8333, 1.0, 0.1634], ["Ga", 0.6667, 0.1667, 0.1634], ["Ga", 0.8333, 0.5, 0.1634], ["Ga", 0.0, 0.8333, 0.1634], ["Ga", 1.0, 0.3333, 0.1634], ["N", 0.0, 0.5, 0.1768], ["N", 0.1667, 0.8333, 0.1768], ["N", 0.0, 0.0, 0.1768], ["N", 0.1667, 0.3333, 0.1768], ["N", 0.3333, 0.6667, 0.1768], ["N", 0.3333, 0.1667, 0.1768], ["N", 0.5, 0.5, 0.1768], ["N", 0.6667, 0.8333, 0.1768], ["N", 0.5, 0.0, 0.1768], ["N", 0.6667, 0.3333, 0.1768], ["N", 0.8333, 0.6667, 0.1768], ["N", 0.8333, 0.1667, 0.1768], ["Ga", 0.0, 0.5, 0.2179], ["Ga", 0.1667, 0.8333, 0.2179], ["Ga", 0.0, 0.0, 0.2179], ["Ga", 0.1667, 0.3333, 0.2179], ["Ga", 0.3333, 0.6667, 0.2179], ["Ga", 0.3333, 0.1667, 0.2179], ["Ga", 0.5, 0.5, 0.2179], ["Ga", 0.6667, 0.8333, 0.2179], ["Ga", 0.5, 0.0, 0.2179], ["Ga", 0.6667, 0.3333, 0.2179], ["Ga", 0.8333, 0.6667, 0.2179], ["Ga", 0.8333, 0.1667, 0.2179], ["N", 0.1667, 0.6667, 0.2313], ["N", 0.3333, 1.0, 0.2313], ["N", 0.1667, 0.1667, 0.2313], ["N", 0.3333, 0.5, 0.2313], ["N", 0.5, 0.8333, 0.2313], ["N", 0.5, 0.3333, 0.2313], ["N", 0.6667, 0.6667, 0.2313], ["N", 0.8333, 1.0, 0.2313], ["N", 0.6667, 0.1667, 0.2313], ["N", 0.8333, 0.5, 0.2313], ["N", 0.0, 0.8333, 0.2313], ["N", 1.0, 0.3333, 0.2313], ["H", 0.3333, 1.0, 0.2527], ["H", 0.1667, 0.1667, 0.2527], ["H", 0.3333, 0.5, 0.2527], ["H", 0.5, 0.8333, 0.2527], ["H", 0.6667, 0.6667, 0.2527], ["H", 0.6667, 0.1667, 0.2527], ["H", 0.8333, 0.5, 0.2527], ["H", 0.0, 0.8333, 0.2527], ["H", 1.0, 0.3333, 0.2527], ["O", 0.8334, 0.1795, 0.9579], ["Lu", 0.3488, 0.3839, 0.7638], ["Lu", 0.8451, 0.6866, 0.8657], ["O", 0.9793, 0.9829, 0.9608], ["Y", 0.2224, 0.4879, 0.8178], ["O", 0.5479, 0.8503, 0.7071], ["Lu", 0.0168, 0.3544, 0.9352], ["N", 0.402, 0.677, 0.8401], ["O", 0.8491, 0.0014, 0.6806], ["O", 0.8355, 0.673, 0.6286], ["O", 0.1553, 0.103, 0.8563], ["O", 0.1791, 0.834, 0.6278], ["O", 0.5941, 0.902, 0.8969], ["Lu", 0.6533, 0.5026, 0.6565], ["Y", 0.4877, 0.3007, 0.9174], ["O", 0.4592, 0.3635, 0.876], ["O", 0.6414, 0.6764, 0.6782], ["O", 0.4412, 0.9024, 0.7731], ["Lu", 0.176, 0.9414, 0.8768], ["O", 0.6465, 0.1948, 0.6856], ["O", 0.9199, 0.6493, 0.7751], ["Lu", 0.9137, 0.6233, 0.7249], ["N", 0.198, 0.2694, 0.7982], ["Lu", 0.6574, 0.0163, 0.9371], ["O", 0.6695, 0.6742, 0.8461], ["N", 0.8377, 0.7704, 0.7268], ["O", 0.5597, 0.2674, 0.8024], ["O", 0.1661, 0.3332, 0.6275], ["Y", 0.7256, 0.0714, 0.7043], ["Lu", 0.574, 0.2866, 0.716], ["O", 0.8413, 0.5235, 0.6791], ["O", 0.6607, 0.6696, 0.9083], ["Lu", 0.9275, 0.4191, 0.8624], ["O", 0.3578, 0.9445, 0.8561], ["O", 0.6114, 0.9586, 0.8214], ["O", 0.9484, 0.2947, 0.6842], ["O", 0.154, 0.3283, 0.7403], ["Y", 0.6775, 0.0102, 0.7745], ["O", 0.3078, 0.5212, 0.6756], ["Lu", 0.1528, 0.1504, 0.9425], ["O", 0.4975, 0.3674, 0.6837], ["N", 0.9962, 0.0013, 0.6285], ["Lu", 0.3283, 0.3499, 0.6573], ["O", 0.3987, 0.5863, 0.7426], ["O", 0.5498, 0.1365, 0.9129], ["O", 0.1714, 0.8437, 0.9629], ["O", 0.0254, 0.8218, 0.8433], ["O", 0.0005, 0.4984, 0.9626], ["O", 0.3377, 0.1909, 0.6277], ["Lu", 0.6148, 0.7169, 0.7258], ["O", 0.2266, 0.9263, 0.8007], ["Y", 0.1398, 0.4422, 0.7064], ["Lu", 0.5424, 0.7038, 0.8767], ["Lu", 0.9939, 0.1779, 0.652], ["O", 0.6607, 0.8327, 0.9576], ["Y", 0.8713, 0.134, 0.8308], ["O", 0.0779, 0.2254, 0.9102], ["Y", 0.4869, 0.7116, 0.6629], ["O", 0.2363, 0.8173, 0.9071], ["O", 0.0607, 0.0114, 0.7546], ["O", 0.482, 0.5107, 0.8007], ["O", 0.161, 0.3264, 0.9621], ["O", 0.6706, 0.3576, 0.6281], ["Lu", 0.3398, 0.9822, 0.9378], ["O", 0.0154, 0.8457, 0.6776], ["O", 0.8582, 0.233, 0.7912], ["O", 0.0692, 0.3328, 0.849], ["Lu", 0.8769, 0.8268, 0.7707], ["Lu", 0.8227, 0.8414, 0.6527], ["Y", 0.1783, 0.0138, 0.6507], ["Lu", 0.0502, 0.6972, 0.8114], ["Lu", 0.1221, 0.0495, 0.814], ["O", 0.7708, 0.1993, 0.8633], ["O", 0.2774, 0.1161, 0.9097], ["Lu", 0.4734, 0.6248, 0.9386], ["O", 0.9728, 0.8026, 0.9039], ["N", 0.8066, 0.5063, 0.8407], ["Lu", 0.83, 0.8023, 0.9351], ["O", 0.1571, 0.1666, 0.678], ["O", 0.9885, 0.5011, 0.6289], ["Y", 0.4142, 0.0978, 0.7748], ["O", 0.3544, 0.5653, 0.8996], ["O", 0.4091, 0.2438, 0.7458], ["N", 0.9029, 0.9872, 0.8044], ["O", 0.5024, 0.9936, 0.9635], ["Lu", 0.2326, 0.6543, 0.8818], ["O", 0.1261, 0.6251, 0.7228], ["O", 0.1154, 0.5986, 0.8428], ["Lu", 0.3773, 0.8461, 0.8186], ["Lu", 0.5665, 0.0478, 0.8728], ["Y", 0.757, 0.361, 0.7797], ["Lu", 0.9857, 0.9796, 0.7122], ["Lu", 0.5862, 0.7252, 0.8117], ["O", 0.8281, 0.1815, 0.6279], ["Lu", 0.0026, 0.6718, 0.6516], ["O", 0.7444, 0.4384, 0.7383], ["O", 0.3404, 0.6651, 0.9612], ["O", 0.6415, 0.8279, 0.6288], ["Y", 0.2165, 0.2952, 0.8755], ["Y", 0.5715, 0.4233, 0.8335], ["O", 0.8513, 0.6621, 0.9598], ["Lu", 0.8081, 0.326, 0.6561], ["O", 0.8371, 0.0553, 0.7398], ["O", 0.3474, 0.1642, 0.9609], ["N", 0.0298, 0.5084, 0.9021], ["O", 0.6221, 0.1617, 0.7519], ["Lu", 0.308, 0.7109, 0.7506], ["O", 0.4967, 0.4667, 0.9577], ["O", 0.6585, 0.7957, 0.7692], ["Lu", 0.0159, 0.1755, 0.7685], ["O", 0.2125, 0.646, 0.7903], ["O", 0.4938, 0.5148, 0.6296], ["Y", 0.0377, 0.6702, 0.9338]]}, "definitions": "The barrier for holes is the channel's valence edge less the insulator's, and that for electrons is the insulator's conduction edge less the channel's. By our own rule, the glass's valence edge passes over one filled level for every 20 anions, which in oxides usually puts it 0.2 to 0.7 eV under the highest, and with nitrogen can put it further. Its conduction edge passes over up to as many empty levels that are spread over fewer than ten atoms.", "run_times": ["r²SCAN and HSE06 on the channel's crystal (4 atoms): 11 s on 16 vCPUs (Intel Xeon).", "melt, quench and vibrations of the glass with PET-MAD, 6 runs (97 atoms): 1,347 to 1,767 s each on 4 vCPUs (AMD EPYC).", "r²SCAN relaxation of the glass in the DFT code, 6 runs (97 atoms): 278 to 1,347 s each on 16 vCPUs (Intel Xeon).", "levels of the glass in the DFT code, once with HSE06 and twice with dielectric-dependent PBE0, 6 runs (97 atoms): 680 to 1,071 s each on 16 vCPUs (Intel Xeon).", "melt and quench of the insulator on the channel with PET-MAD, 10 runs (281 atoms): 1,220 to 1,820 s each on 16 vCPUs (AMD EPYC).", "r²SCAN relaxation of the stack in the DFT code, 10 runs (371 atoms): 528 to 1,780 s each on 16 vCPUs (Intel Xeon)."]}